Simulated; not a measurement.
{"formula": "GaP", "space_group": "F-43m", "property": "a dopant's or impurity's charge states, levels and formation energy", "of": {"defect": "Cd on Ga's site"}, "series": ["Guests on Ga's site in GaP (F-43m)", "Cd on Ga's site in different crystals"], "results": {"r²SCAN": {"method": {"name": "r²SCAN supercell at one k-point, searched from several starting structures in PBEsol, corrected for its size, and set against HSE06's band edges, with the energies of the states that are stable or nearly so from a larger supercell of 128 atoms", "program": "VASP 6.6.1 for the supercells and the alignment of the band edges, and our DFT code for the host's permittivities, gap in HSE06 and competing phases, with our own scripts for the search, the relaxations and the size correction", "known_error": "As it's run here, 23 levels of single acceptors were 0.20 eV from measured ones on average, or 48% of their mean depth, and mostly too deep. It gave no value for 1 more, which may be the harder ones. The tests of the method as it's run here weren't blind: the calculation, and our rules for which values count, were refined after results on those cases had been seen, though nothing was fitted to them. With earlier builds and no larger supercell, a blind test missed our pass mark on 15 acceptors, whose depths were 0.20 eV from measured ones on average (75% of the mean depth), and mostly too large. Formation energies were checked only for 8 interstitial 3d metals in Si, and were 0.43 eV (16%) from measured ones on average, and mostly too low.", "formation_energies": "They are VASP's, all lowered by 0.03 eV, which is our DFT code's difference from it on single points at a charge of −1, each with its own elements. That is because VASP's PAW files here are lighter."}, "values": {"host_band_gap_in_HSE06_eV": 2.26, "stable_charges": [0, -1], "transition_levels": [{"charges": "0/-1", "above_valence_band_eV": 0.19, "below_conduction_band_eV": 2.07, "kind": "probably a shallow acceptor"}], "formation_energy_with_fermi_level_at_valence_band_top_eV": {"0": 1.28, "-1": 1.46}, "formation_energy_with_fermi_level_in_mid_gap_eV": 0.33, "growth_for_these_energies": {"favours_the_defect": "most", "chemical_potentials_from_elements_at_0_K_eV": {"Cd": -0.07, "Ga": -0.78}, "in_equilibrium_with": ["solid Cd₃P₂ from the Materials Project", "solid CdP₂ from the Materials Project"]}, "unpaired_electrons": {"0": 1, "-1": 0}}, "bader_charges": {"method": "Bader's partition of r²SCAN's density in our DFT code, on VASP's structures and spins, in units of e. They are usually much smaller than formal charges.", "by_the_cell's_charge": {"0": {"guest": 0.58, "atom_that_it_replaces": 0.92, "nearest_neighbours": [{"element": "P", "count": 4, "mean_charge": -0.88, "in_the_perfect_crystal": -0.92}]}, "−1": {"guest": 0.57, "atom_that_it_replaces": 0.92, "nearest_neighbours": [{"element": "P", "count": 4, "mean_charge": -0.93, "in_the_perfect_crystal": -0.92}]}}}, "second_code": {"method": "Our DFT code repeated the stable states in r²SCAN as single points on VASP's structures and spins, with its own PAW files and its own energies of the elements. It then searched each for a lower electronic state, with the spin free and the atoms held. The structures, the band edges, any change in a larger supercell and any hydrogen-like estimate are taken from the first calculation, so those aren't checked.", "levels_above_valence_band": {"(0/−1)": {"VASP_eV": 0.19, "dft_eV": 0.18, "difference_as_percent_of_the_gap": -0.4}}, "formation_energy_from_the_elements_in_mid_gap": {"VASP_eV": 1.07, "dft_eV": 1.04, "difference_as_percent": -2.9}, "search_by_charge": {"0": "It found no state more than 0.05 eV lower.", "−1": "It found no state more than 0.05 eV lower."}}}, "HSE06": {"method": {"name": "HSE06 supercell at one k-point, with the atoms relaxed from where r²SCAN left them after a search in PBEsol, and corrected for its size, with r²SCAN's changes of energy in a larger supercell of 128 atoms", "program": "Our DFT code, after the semilocal runs in VASP 6.6.1, with our own scripts for the search, the relaxations and the size correction", "known_error": "As it's run here, 22 levels of single acceptors were 0.12 eV from measured ones on average, or 29% of their mean depth. It gave no value for 2 more, which may be the harder ones. The tests of the method as it's run here weren't blind: the calculation, and our rules for which values count, were refined after results on those cases had been seen, though nothing was fitted to them."}, "values": {"host_band_gap_eV": 2.26, "stable_charges": [0, -1], "transition_levels": [{"charges": "0/-1", "above_valence_band_eV": 0.24, "below_conduction_band_eV": 2.02, "doubt": "Its hole may be widely spread, which in so small a cell makes it too deep"}]}}, "DD-RSH-CAM": {"method": {"name": "DD-RSH-CAM supercell at one k-point, with the atoms relaxed from where r²SCAN left them after a search in PBEsol, and corrected for its size, with r²SCAN's changes of energy in a larger supercell of 128 atoms", "program": "Our DFT code, after the semilocal runs in VASP 6.6.1, with our own scripts for the search, the relaxations and the size correction", "known_error": "As it's run here, 20 levels of single acceptors were 0.53 eV from measured ones on average, or 122% of their mean depth, and mostly too deep. We count that as a miss. It gave no value for 4 more, which may be the harder ones. The tests of the method as it's run here weren't blind: the calculation, and our rules for which values count, were refined after results on those cases had been seen, though nothing was fitted to them."}, "values": {"host_band_gap_eV": 2.31, "stable_charges": [0, -1], "transition_levels": [{"charges": "0/-1", "above_valence_band_eV": 0.34, "below_conduction_band_eV": 1.97, "doubt": "Its hole may be widely spread, which in so small a cell makes it too deep"}]}}}, "agreement": "The functionals r²SCAN, HSE06 and DD-RSH-CAM agree that this defect can turn negative (an acceptor level), and that it is stable at a charge of 0 and −1. A level counts here however deep it is, and needn't dope the crystal. The one level that can be compared is (0/−1): r²SCAN, HSE06 and DD-RSH-CAM put it 8%, 11% and 15% of the way up their gaps, and differ by 7% of the gap. These results aren't independent: the hybrids start from r²SCAN's structures and spins, or from each other's, and try no other charge, and r²SCAN takes HSE06's band edges.", "formation_energy_from_the_elements_in_mid_gap": {"about": "The guest comes from its element at 0 K, and any atom that it replaces returns to its own, so no compound limits their chemical potentials. The Fermi level is in the middle of HSE06's gap, and each method has its own lowest charge there. The elements have r²SCAN's structures and magnetic orders in each method, but for weak moments and moves worth under 0.05 eV, and any change that r²SCAN found in a larger supercell is added in each. Unless it's noted otherwise, the r²SCAN and rev-vdW-DF2 values are VASP's, shifted by our DFT code's difference from it on single points in r²SCAN. The HSE06 value comes from the same code and supercells as its levels, with no dispersion forces. The rev-vdW-DF2 value comes from single points in VASP on r²SCAN's structures and spins, at each charge within 0.5 eV of the lowest in r²SCAN. HSE06's and rev-vdW-DF2's formation energies haven't been checked against measurements.", "r²SCAN": {"program": "VASP, shifted towards our DFT code", "charge": -1, "energy_eV": 1.04}, "HSE06": {"program": "our DFT code", "charge": -1, "energy_eV": 1.15, "by_charge_with_fermi_level_at_valence_band_top_eV": {"0": 2.03, "−1": 2.28}}, "rev-vdW-DF2": {"program": "VASP, shifted towards our DFT code", "charge": -1, "energy_eV": 1.02}, "agreement": {"on_the_sign": "they agree", "spread_eV": 0.13, "spread_as_percent_of_the_mean_size": 12}}, "explaining_quantities": {"about": "These are for the first supercell, and the charges that came out stable, except those whose energy is only an estimate. Each functional relaxes from the last one's structure, and stops once it's predicted to gain under 8 meV more (16 in r²SCAN, after its first step), so distances may be a few hundredths of an Å off its own minimum, or still the last one's. One k-point can split bonds that should be equal, by as much as 6% for a soft centre in a narrow gap, and so a splitting of that size doesn't show a real distortion. A guest's move off its site may be false too. Orbitals are Kohn–Sham ones at the supercell's one k-point, which misses the band edges, and count from that functional's own valence-band top with no correction for the cell's charge, so they aren't transition levels. The nearest atoms needn't all be bonded.", "host_band_edges_on_r²SCAN's_structure_with_the_mean_potentials_aligned": {"r²SCAN": {"valence_band_top_eV": 0.0, "conduction_band_bottom_eV": 1.85}, "HSE06": {"valence_band_top_eV": -0.25, "conduction_band_bottom_eV": 2.01}}, "host_static_permittivity_in_r²SCAN_principal_values": [11.4, 11.4, 11.4], "r²SCAN": {"moments_and_shares": "within VASP's atomic spheres", "nearest_atoms_of_the_replaced_atom_Å": {"P": [2.36, 2.36, 2.36, 2.36]}, "by_charge": {"0": {"nearest_atoms_Å": {"P": [2.47, 2.47, 2.52, 2.52]}, "guest_off_its_site_Å": 0.03, "largest_move_of_a_host_atom_Å": 0.14, "the_cell's_moment_μB": 1, "moment_on_the_guest_μB": 0.03, "highest_filled_orbital": {"eV": 0.01, "percent_on_the_guest": 4}, "lowest_empty_orbital": {"eV": 0.2, "percent_on_the_guest": 6}}, "-1": {"nearest_atoms_Å": {"P": [2.48, 2.48, 2.5, 2.5]}, "guest_off_its_site_Å": 0.03, "largest_move_of_a_host_atom_Å": 0.14, "the_cell's_moment_μB": 0, "highest_filled_orbital": {"eV": 0.13, "percent_on_the_guest": 6}, "lowest_empty_orbital": {"eV": 2.29, "percent_on_the_guest": 1}}}}, "HSE06": {"moments_and_shares": "Hirshfeld's and Voronoi's, in our DFT code", "nearest_atoms_of_the_replaced_atom_Å": {"P": [2.36, 2.36, 2.36, 2.36]}, "by_charge": {"0": {"nearest_atoms_Å": {"P": [2.45, 2.45, 2.51, 2.51]}, "guest_off_its_site_Å": 0.04, "largest_move_of_a_host_atom_Å": 0.13, "the_cell's_moment_μB": 1, "moment_on_the_guest_μB": 0.06, "highest_filled_orbital": {"eV": -0.07, "percent_on_the_guest": 2}, "lowest_empty_orbital": {"eV": 0.39, "percent_on_the_guest": 6}}, "-1": {"nearest_atoms_Å": {"P": [2.46, 2.46, 2.47, 2.47]}, "guest_off_its_site_Å": 0.03, "largest_move_of_a_host_atom_Å": 0.12, "the_cell's_moment_μB": 0, "highest_filled_orbital": {"eV": 0.02, "percent_on_the_guest": 4}, "lowest_empty_orbital": {"eV": 2.72, "percent_on_the_guest": 1}}}}, "DD-RSH-CAM": {"moments_and_shares": "Hirshfeld's and Voronoi's, in our DFT code", "nearest_atoms_of_the_replaced_atom_Å": {"P": [2.36, 2.36, 2.36, 2.36]}, "by_charge": {"0": {"nearest_atoms_Å": {"P": [2.45, 2.45, 2.51, 2.51]}, "guest_off_its_site_Å": 0.04, "largest_move_of_a_host_atom_Å": 0.13, "the_cell's_moment_μB": 1, "moment_on_the_guest_μB": 0.06, "highest_filled_orbital": {"eV": -0.07, "percent_on_the_guest": 2}, "lowest_empty_orbital": {"eV": 0.56, "percent_on_the_guest": 5}}, "-1": {"nearest_atoms_Å": {"P": [2.46, 2.46, 2.47, 2.47]}, "guest_off_its_site_Å": 0.03, "largest_move_of_a_host_atom_Å": 0.12, "the_cell's_moment_μB": 0, "highest_filled_orbital": {"eV": 0.04, "percent_on_the_guest": 4}, "lowest_empty_orbital": {"eV": 2.78, "percent_on_the_guest": 1}}}}}, "structure": {"host": {"relaxed_in": "r²SCAN", "relaxed_by": "our DFT code", "cell": {"a": 5.452}, "sites": [["Ga", "4a", 0, 0, 0], ["P", "4c", 0.25, 0.25, 0.25]], "starting_structure": "a measured one from the Crystallography Open Database"}, "defect_in_r²SCAN": {"supercell_vectors_Å": [[-8.178, 0.0, 8.178], [0.0, 8.178, 8.178], [-8.178, 8.178, 0.0]], "the_16_nearest_atoms_from_the_guest_by_charge_Å": {"0": [["P", -1.44, 1.4, -1.44], ["P", 1.44, 1.39, 1.44], ["P", -1.43, -1.49, 1.44], ["P", 1.44, -1.49, -1.43], ["Ga", -2.73, 2.71, -0.01], ["Ga", -0.01, 2.71, -2.73], ["Ga", 0.02, 2.71, 2.74], ["Ga", 2.74, 2.71, 0.02], ["Ga", -2.73, -0.02, 2.73], ["Ga", -2.73, -0.01, -2.73], ["Ga", 2.74, -0.02, -2.73], ["Ga", 2.74, -0.01, 2.74], ["Ga", 0.01, -2.76, -2.73], ["Ga", -2.73, -2.77, 0.01], ["Ga", 2.74, -2.77, 0.0], ["Ga", 0.0, -2.77, 2.74]], "-1": [["P", -1.44, 1.42, -1.44], ["P", 1.44, 1.41, 1.44], ["P", -1.43, -1.46, 1.44], ["P", 1.44, -1.46, -1.43], ["Ga", -2.73, 2.71, -0.02], ["Ga", 0.03, 2.71, 2.73], ["Ga", -0.02, 2.71, -2.74], ["Ga", 2.74, 2.71, 0.02], ["Ga", -2.72, -0.01, -2.73], ["Ga", 2.74, -0.01, 2.73], ["Ga", -2.73, -0.05, 2.74], ["Ga", 2.74, -0.04, -2.73], ["Ga", 0.02, -2.75, -2.73], ["Ga", -2.72, -2.76, 0.02], ["Ga", -0.02, -2.75, 2.73], ["Ga", 2.73, -2.75, -0.02]]}}}, "notes": {"on all the methods": ["Charges from +1 to −1 were calculated, in a supercell of 54 atoms whose images lie 11.6 Å apart. There, at one mean-value k-point, away from Γ, VASP relaxed 18 defect structures with PBEsol, and then, with r²SCAN, the best at each charge that the defect held. A relaxation stops, often at its first step in the second functional, once it is predicted to gain under 4 meV more in the first or 8 meV in the second (16 after its first step), and that gain is counted. One that runs out of steps may have up to 50 meV left. The size correction (after Kumagai and Oba) uses a static permittivity of 11.4. Of the structures in PBEsol, 8 began from random distortions, at charges of 0 and −1. Where PBEsol left other forms near the best there, the lowest few were relaxed in r²SCAN too. That stage found no clearly lower state that is counted.", "Only the nearest neighbours are listed, so longer bonds may be left out.", "Every value leaves out spin–orbit coupling, which in r²SCAN narrows the host's gap by 0.03 eV (1%).", "The host was relaxed with its symmetry kept. On a coarser k-mesh that both codes took, VASP's gap with the supercell's PAW files differs from our DFT code's in HSE06 by +0.000 eV (+0.0%), and in DD-RSH-CAM by +0.011 eV (+0.5%).", "DD-RSH-CAM's share of exact exchange comes from the electronic permittivity in r²SCAN, and wasn't made self-consistent. Fitted to the screening in the random-phase approximation on r²SCAN's bands, its inverse range is 1.25 Å⁻¹.", "The search can still miss a lower structure. In 91 settled defects of a random sample, twelve further random starting structures at each charge that they held lowered the least energy at some Fermi level by over 0.1 eV in 11, in r²SCAN's first supercell. The median of those falls was 0.4 eV (17% of the gap), and the largest 1.9 eV. Counting unstable charges too, 27 of 424 states fell by over 0.1 eV. This record's values include no such further random structures.", "To scale any error here, 0.1 eV is 4.4% of this crystal's gap in HSE06. The tests and other runs of ours that the methods' notes cite mostly used earlier builds of the programs."], "on r²SCAN": ["Aligned by the mean electrostatic potential, HSE06's valence-band top lies 0.25 eV below r²SCAN's, and its conduction-band bottom 0.16 eV above r²SCAN's, whose gap is 1.85 eV with the supercell's settings. Unless it is said below, a deep level stays put while those edges move, so its depth changes by that edge's shift.", "With r²SCAN, VASP also relaxed the states that are stable or nearly so in a larger supercell, of 128 atoms whose images lie 15.4 Å apart, and corrected them likewise. That changed their energies by +0.02 eV at 0 and −0.06 eV at −1. The results include those changes, while the structures and the relaxation that follows a capture are the first cell's. Any other charge takes the change of the nearest one that was repeated. Counting from the valence-band top, the first cell alone gave (0/−1) at 0.26 eV.", "At a charge of 0 the hole has a wide orbital made of the band's own states, so that hole's energy is counted from the valence-band top, and moves with it from r²SCAN to HSE06.", "At a charge of −1, it has 4 P at 2.49 Å, where Ga had 4 P at 2.36 Å. At a charge of 0, with one unpaired electron and 37% of the atoms' spin on three P, it has 4 P at 2.47 to 2.52 Å, where Ga had 4 P at 2.36 Å.", "The following capture's numbers are only for information, and aren't settled, since a carrier has a wide orbital, which so small a cell confines. At a charge of 0 the defect can capture an electron from the conduction-band bottom, which frees 2.07 eV. The atoms then move, by 0.6 amu^½ Å in mass-weighted distance, and give 0.09 eV to phonons, so the emission peaks at 1.99 eV. Of that relaxation, 0.03 eV is the correction for the cell's size, mostly for the ions' polarisation beyond it. The motion and its forces are only those within the cell. They relax too little within the cell for the phonons' energy to be told from noise, but by a classical estimate the band is 0.16 eV wide at half its height at 300 K. As it came, that energy is 35 meV, for a Huang–Rhys factor of 2.5, which is only for information. The two states' parabolas cross 11.3 eV up, which is the classical barrier to capture without light. Any error in HSE06's gap passes into these energies.", "With the Fermi level at the valence-band top, the formation energy is 2.45 eV at a charge of +1. By these runs that charge is never stable, and in a larger cell the defect may not keep it.", "With the Fermi level less than 0.80 eV below the conduction-band bottom its energy is below zero, so it would form until it had pushed the Fermi level back.", "The level (0/−1) is probably shallow, since nearly all of its depth is the correction for the cell's size.", "The chemical potentials rest on energies at 0 K in r²SCAN, by our DFT code, of the elements, the host and any competing phases, each relaxed within its symmetry and searched for lower magnetic states in small cells. Those phases were picked from lists of known and predicted crystals by earlier calculations and learned potentials' estimates, so one may have been missed. Unmeasured cells that seem to be only the host with a little of the guest weren't counted."], "on HSE06": ["Our DFT code then relaxed the perfect cell and three of the defect's structures in HSE06, on the same lattice. The perfect cell's atoms hardly moved. The valence-band top is the perfect cell's highest level, moved by HSE06's step from its k-point to the true top, and the gap of 2.3 eV is HSE06's by our DFT code.", "A carrier is widely spread in the hybrid. In so small a cell such a hole's exchange with itself and the size correction tend to make its level too deep, and it may really be shallow.", "At each structure's end our DFT code searched for a lower electronic state, with the net spin free. The atoms were held in that search, so it can miss a state that is lower only once they have moved. For the states that count it found none more than 0.03 eV lower.", "With r²SCAN, VASP also relaxed the states that are stable or nearly so in a larger supercell, of 128 atoms whose images lie 15.4 Å apart, and corrected them likewise. That changed their energies by +0.02 eV at 0 and −0.06 eV at −1. HSE06 wasn't run in that cell, and its energies at those charges are given the same changes. Any other charge takes the change of the nearest one that was repeated.", "As the Fermi level rises through the gap, the defect's charge goes from 0 to −1. (0/−1) lies 0.24 eV above the valence-band top and 2.02 eV below the conduction-band bottom. No positive state was found to be stable in the gap.", "Counting from the valence-band top, the study from r²SCAN's energies, in the same gap, has (0/−1) at 0.19 eV.", "At a charge of −1, it has 4 P at 2.46 Å, where Ga had 4 P at 2.36 Å. At a charge of 0, with one unpaired electron and 40% of the atoms' spin on three P, it has 4 P at 2.45 to 2.51 Å, where Ga had 4 P at 2.36 Å.", "The defect's own relaxation in HSE06 gained 0.01 eV at +1, 0.01 eV at 0 and 0.01 eV at −1. At a charge of 0 a carrier has a wide orbital, which in so small a cell gains up to 0.12 eV too much by exchange with itself, so it may be bound that much less.", "The following capture's numbers are only for information, and aren't settled, since a carrier has a wide orbital, which so small a cell confines. At a charge of 0 the defect can capture an electron from the conduction-band bottom, which frees 2.02 eV. The atoms then move, by 0.9 amu^½ Å in mass-weighted distance, and give 0.10 eV to phonons, so the emission peaks at 1.92 eV. Of that relaxation, 0.03 eV is the correction for the cell's size, mostly for the ions' polarisation beyond it. The motion and its forces are only those within the cell. They relax too little within the cell for the phonons' energy to be told from noise, but by a classical estimate the band is 0.17 eV wide at half its height at 300 K. As it came, that energy is 34 meV, for a Huang–Rhys factor of 2.8, which is only for information. The two states' parabolas cross 9.6 eV up, which is the classical barrier to capture without light. Any error in HSE06's gap passes into these energies."], "on DD-RSH-CAM": ["Our DFT code then relaxed the perfect cell and three of the defect's structures in DD-RSH-CAM, on the same lattice. The perfect cell's atoms hardly moved. The valence-band top is the perfect cell's highest level, moved by DD-RSH-CAM's step from its k-point to the true top, and the gap of 2.3 eV is DD-RSH-CAM's by our DFT code. DD-RSH-CAM's share of exact exchange falls from 100% at short range to 11% at long range, which is the inverse of the crystal's electronic permittivity, and is half way between at 0.4 Å.", "A carrier is widely spread in the hybrid. In so small a cell such a hole's exchange with itself and the size correction tend to make its level too deep, and it may really be shallow.", "At each structure's end our DFT code searched for a lower electronic state, with the net spin free. The atoms were held in that search, so it can miss a state that is lower only once they have moved. For the states that count it found none more than 0.03 eV lower.", "With r²SCAN, VASP also relaxed the states that are stable or nearly so in a larger supercell, of 128 atoms whose images lie 15.4 Å apart, and corrected them likewise. That changed their energies by +0.02 eV at 0 and −0.06 eV at −1. DD-RSH-CAM wasn't run in that cell, and its energies at those charges are given the same changes. Any other charge takes the change of the nearest one that was repeated.", "As the Fermi level rises through the gap, the defect's charge goes from 0 to −1. (0/−1) lies 0.34 eV above the valence-band top and 1.97 eV below the conduction-band bottom. No positive state was found to be stable in the gap.", "Counting from the valence-band top, the study from r²SCAN's energies, in HSE06's gap of 2.3 eV, has (0/−1) at 0.19 eV. That puts (0/−1) 2.07 eV below HSE06's conduction-band bottom.", "At a charge of −1, it has 4 P at 2.47 Å, where Ga had 4 P at 2.36 Å. At a charge of 0, with one unpaired electron and 40% of the atoms' spin on three P, it has 4 P at 2.45 to 2.51 Å, where Ga had 4 P at 2.36 Å.", "The defect's own relaxation in DD-RSH-CAM gained 0.02 eV at +1, 0.01 eV at 0 and 0.01 eV at −1. At a charge of 0 a carrier has a wide orbital, which in so small a cell gains up to 0.19 eV too much by exchange with itself, so it may be bound that much less.", "The following capture's numbers are only for information, and aren't settled, since a carrier has a wide orbital, which so small a cell confines. At a charge of 0 the defect can capture an electron from the conduction-band bottom, which frees 1.97 eV. The atoms then move, by 1.0 amu^½ Å in mass-weighted distance, and give 0.10 eV to phonons, so the emission peaks at 1.88 eV. Of that relaxation, 0.03 eV is the correction for the cell's size, mostly for the ions' polarisation beyond it. The motion and its forces are only those within the cell. They relax too little within the cell for the phonons' energy to be told from noise, but by a classical estimate the band is 0.17 eV wide at half its height at 300 K. As it came, that energy is 34 meV, for a Huang–Rhys factor of 2.8, which is only for information. The two states' parabolas cross 9.1 eV up, which is the classical barrier to capture without light. Any error in DD-RSH-CAM's gap passes into these energies."]}, "run_times": ["HSE06 single point, with a search for lower states, in our DFT code, 2 runs (54 atoms): 87 to 133 s each on 8 vCPUs (AMD EPYC, Intel Xeon).", "HSE06 relaxation, with a search for lower states, in our DFT code, 4 runs (54 atoms): 44 to 405 s each on 8 vCPUs (AMD EPYC, Intel Xeon).", "HSE06 band edges of the host in our DFT code (2 atoms): 6 s on 16 vCPUs (AMD EPYC).", "DD-RSH-CAM single point, with a search for lower states, in our DFT code, 2 runs (54 atoms): 96 to 125 s each on 8 vCPUs (AMD EPYC, Intel Xeon).", "DD-RSH-CAM relaxation, with a search for lower states, in our DFT code, 4 runs (54 atoms): 57 to 384 s each on 8 vCPUs (AMD EPYC).", "DD-RSH-CAM band edges of the host in our DFT code (2 atoms): 6 s on 16 vCPUs (AMD EPYC).", "HSE06 single point of a reference in our DFT code, 2 runs (2 to 4 atoms): 17 to 23 s each on 8 vCPUs (AMD EPYC).", "r²SCAN single point, with a search for lower states, in our DFT code, 3 runs (54 atoms): 23 to 203 s each on 8 vCPUs (AMD EPYC, Intel Xeon).", "r²SCAN single point of a reference in our DFT code, 2 runs (2 to 4 atoms): 4 to 5 s each on 8 vCPUs (AMD EPYC)."]}